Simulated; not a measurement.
{"formula": "KSrVF6", "space_group": "P-31c", "property": "magnetic ordering temperature, exchange couplings and magnons", "method": {"name": "r²SCAN+U (U = 1 eV on V) fit to collinear orders' energies, with a classical Monte Carlo", "program": "The DFT code and UppASD 6.0.2", "known_error": "On oxides and fluorides with a U it was mostly too low, and came within a quarter of the measured ordering temperature for 7 of 9 in our first test but only 1 of 11 in a second, where it gave 0.1 to 2 times the measured one, and it was far too high for a ferromagnetic iodide."}, "notes": ["These values belong to the calculated collinear order, which may well not be the real one, and another order would have others.", "The couplings are from the energies of collinear orders, with the relaxed crystal held. 10 runs were made, in cells of up to 36 atoms. The k-meshes have 16 to 48 points.", "The remaining notes are on the crystal's structure and ground state.", "In our tests on five chlorides and bromides, the gap in r²SCAN with a U was up to 1.5 eV too narrow. We have tested no fluoride, whose gap may be several eV too narrow.", "r²SCAN+U can choose the wrong magnetic order, or give one to a crystal that really has none."], "caution": "The crystal's structure or ground state is in some doubt; see the notes after the results.", "values": {"curie_temperature_K": null}, "structure": {"cell": {"a": 5.999, "c": 9.949}, "sites": [["K", "2b", 0, 0, 0], ["Sr", "2c", "1/3", "2/3", 0.25], ["V", "2d", "2/3", "1/3", 0.25], ["F", "12i", 0.058, 0.3984, 0.6423]], "relaxed_in": "r²SCAN+U (U = 1 eV on V)", "starting_structure": "a calculated one from the Alexandria database"}, "ground_state": {"method": "r²SCAN+U", "program": "dft", "energy_above_hull_meV_per_atom": 70, "magnetic_order": "ferromagnetic", "kind_of_order_is_decided_in_this_method": false}, "notes_on_the_results": {"notes": ["They are fitted to E = −Σ J e·e over pairs of unit vectors, so a positive J favours parallel spins. There are 3 couplings, out to 8.5 Å, which take in those of longer bonds. The fit misses the energies by 0.00 meV per spin, where those energies span 0.03 meV per spin. The spins are V 2.0 μB, by the orders' net moments.", "No coupling reaches 0.01 meV, so its spins are as good as free, and there are no values.", "The remaining notes are on the crystal's structure and ground state.", "The magnetic order is undecided, since the lowest states are too close to rank with confidence."]}, "run_times": {"this_property": ["r²SCAN+U single point, 2 runs (18 atoms, 48 k-points, spin-polarised): 15 to 23 s each on 4 vCPUs (Intel Xeon).", "r²SCAN+U single point, 8 runs (36 atoms, spin-polarised): from 13 s (16 k-points) to 34 s (32 k-points) on 16 vCPUs (Intel Xeon), summing to 3.0 min.", "Together these used 50 vCPU-minutes."]}}